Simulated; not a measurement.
{"formula": "PdH2S4O14", "space_group": "P2_1/c", "property": "electric field gradients and quadrupole couplings", "method": {"name": "r²SCAN+rVV10", "program": "dft", "known_error": "In our tests on 74 crystals, none a known magnet or with a U, 83 quadrupole couplings lay typically 10% from the measured ones, but small ones can be far off, and in four salts with nearly degenerate d orbitals Fe's Mössbauer splittings were mostly 1.6 to 3 times too large."}, "notes": ["The gradients are for atoms at rest. Vzz is the tensor's principal value of largest size. A coupling is the size of eQVzz/h, for the isotope's tabulated quadrupole moment Q (Stone, IAEA, INDC(NDS)-0833, 2021). A site's number counts its element's sites in the structure's order.", "The gradients are those of the magnetic state, whose order, uneven filling of the orbitals or slight distortion can give a site a gradient or an asymmetry that the structure's symmetry forbids. Where it makes a site's atoms differ, the largest is given. An NQR line leaves out the hyperfine field of that order, which would split it.", "Our tests had no ²H. Where water or a CH₃, NH₃ or NH₄ group turns, a measured coupling is an average, and can be far smaller.", "The remaining notes are on the crystal's structure and ground state.", "Without a U, the gap in r²SCAN+rVV10 of a compound with moments on an open d shell can be several times too narrow.", "r²SCAN+rVV10 can choose the wrong magnetic order, or give one to a crystal that really has none."], "caution": "Some of these results are doubtful; see the notes after them.", "structure": {"cell": {"a": 9.184, "b": 6.803, "c": 9.066, "beta": 116.98}, "sites": [["Pd", "2a", 0, 0, 0], ["H", "4e", 0.4693, 0.2132, 0.5598], ["S", "4e", 0.2035, 0.6818, 0.8843], ["S", "4e", 0.274, 0.1355, 0.6145], ["O", "4e", 0.0686, 0.6873, 0.7188], ["O", "4e", 0.1457, 0.0033, 0.4651], ["O", "4e", 0.1667, 0.2375, 0.1479], ["O", "4e", 0.208, 0.6475, 0.4822], ["O", "4e", 0.3559, 0.2401, 0.0339], ["O", "4e", 0.3595, 0.6226, 0.898], ["O", "4e", 0.3842, 0.0133, 0.7437]], "relaxed_in": "r²SCAN+rVV10", "starting_structure": "a calculated one from the Materials Project"}, "values": {"sites": {"Pd": {"Vzz_1e21_V_per_m2": null}, "H": {"Vzz_1e21_V_per_m2": 2.58, "asymmetry": 0.16, "isotope": "2H", "quadrupole_coupling_size_MHz": 0.178, "highest_NQR_line_MHz": 0.141}, "S1": {"Vzz_1e21_V_per_m2": 7.83, "asymmetry": 0.08, "isotope": "33S", "quadrupole_coupling_size_MHz": 13.1, "highest_NQR_line_MHz": 6.58}, "S2": {"Vzz_1e21_V_per_m2": -6.59, "asymmetry": 0.85, "isotope": "33S", "quadrupole_coupling_size_MHz": 11.1, "highest_NQR_line_MHz": 6.16}, "O1": {"Vzz_1e21_V_per_m2": 13.5, "asymmetry": 0.13, "Vzz_axis": "towards a neighbouring S", "isotope": "17O", "quadrupole_coupling_size_MHz": 8.35, "highest_NQR_line_MHz": 2.5}, "O2": {"Vzz_1e21_V_per_m2": 17.2, "asymmetry": 0.74, "Vzz_axis": "at 27° to its shortest bond (to S)", "isotope": "17O", "quadrupole_coupling_size_MHz": 10.6, "highest_NQR_line_MHz": 2.94}, "O3": {"Vzz_1e21_V_per_m2": 13.5, "asymmetry": 0.22, "Vzz_axis": "towards a neighbouring S", "isotope": "17O", "quadrupole_coupling_size_MHz": 8.35, "highest_NQR_line_MHz": 2.48}, "O4": {"Vzz_1e21_V_per_m2": 13.3, "asymmetry": 0.17, "Vzz_axis": "towards a neighbouring S", "isotope": "17O", "quadrupole_coupling_size_MHz": 8.2, "highest_NQR_line_MHz": 2.45}, "O5": {"Vzz_1e21_V_per_m2": 15.3, "asymmetry": 0.67, "Vzz_axis": "at 48° to the line to its nearest atom, an H", "isotope": "17O", "quadrupole_coupling_size_MHz": 9.5, "highest_NQR_line_MHz": 2.65}, "O6": {"Vzz_1e21_V_per_m2": 13.2, "asymmetry": 0.14, "Vzz_axis": "towards a neighbouring S", "isotope": "17O", "quadrupole_coupling_size_MHz": 8.16, "highest_NQR_line_MHz": 2.44}, "O7": {"Vzz_1e21_V_per_m2": 11.7, "asymmetry": 0.09, "Vzz_axis": "towards a neighbouring S", "isotope": "17O", "quadrupole_coupling_size_MHz": 7.21, "highest_NQR_line_MHz": 2.16}}}, "ground_state": {"method": "r²SCAN+rVV10", "program": "dft", "energy_above_hull_meV_per_atom": 0, "magnetic_order": "ferromagnetic", "kind_of_order_is_decided_in_this_method": false}, "notes_on_the_results": {"notes": ["In 10²¹ V/m², Vzz comes out as −1.73 (asymmetry 0.81) at Pd. That isn't given as a value, since it's what is left of large parts that cancel, on which our codes have disagreed.", "By Löwdin's projections, O2's p orbital along the axis of Vzz holds 1.36 electrons, and the two across it 1.77 each on average; O3's p orbital along the axis of Vzz holds 1.45 electrons, and the two across it 1.76 each on average; O5's p orbital along the axis of Vzz holds 1.38 electrons, and the two across it 1.78 each on average. These counts move charge from anions to cations, so they compare only between sites with like neighbours, and to about 0.03 electron. In our tests such counts followed large changes of a gradient, but not always those of about 10%.", "Where the asymmetry is near 1, Vzz's sign and axis say little.", "The remaining notes are on the crystal's structure and ground state.", "The magnetic order is undecided, since the lowest states are too close to rank with confidence."]}, "run_times": {"this_property": ["r²SCAN+rVV10 single point with electric field gradients (42 atoms, 80 k-points, spin-polarised): 53 s on 16 vCPUs (AMD EPYC).", "r²SCAN+rVV10 single point (42 atoms, 80 k-points, spin-polarised): 81 s on 16 vCPUs (AMD EPYC).", "Together these used 36 vCPU-minutes."]}}